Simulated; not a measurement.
{"property": "binding of a point defect to a dislocation", "host": "InP", "host_structure": "zinc-blende", "dislocation": "perfect 60° dislocation", "burgers_vector": "1/2⟨110⟩, 4.18 Å long", "line": "⟨110⟩", "glide_plane": "{111}", "core": "In core", "form": "glide set, with a 5/7 ring and a single period (rings as seen along the line)", "defect": "interstitial F", "series": ["Interstitials at the perfect 60° dislocation (In core) in InP, by defect", "Interstitial F at the dislocations of InP, by dislocation"], "definition": "The defect's energy in the perfect crystal less that at its best place found at the core, each over the same cell without it, so that a positive value means attraction. The defect is defined by the atoms added and removed, and may take any shape. The main value has the Fermi level at the middle of each method's own gap, and on each side the charge that HSE06 makes stable there, among those found. The cores' own bands keep their filling.", "cell": "A periodic cell of 576 atoms, 16.7 Å long along the line, has two straight dislocations of opposite sign. Each lies 20 Å from the nearest other, and the cell was strained to cancel its mean stress, except along the line. They were begun undissociated, and the cell is too small for widely split partials. The two cores are chemically unlike, and can carry opposite charges, which shifts each one's electrostatic potential. One dislocation takes the defect.", "method": "Plane-wave PAW DFT in our DFT code, at 0 K, with no vibrations or spin–orbit coupling. Every run has a cutoff of 330 eV (the middle of its fade, and below the program's default for many elements) and Gaussian smearing of 0.01 eV. r²SCAN relaxed the structures, at its own lattice. The values in HSE06 and a dielectric-dependent r²SCAN hybrid (10.3% exact exchange, which is 1/ε∞ in r²SCAN) are single points on those. Each supercell's energy follows our DFT code's search for lower electronic states, magnetic ones included. The reference is a perfect supercell of 576 atoms with the same length along the line. Forces are under 0.02 eV/Å, at the k-point (¼, ¼, ¼). Charged cells have Kumagai and Oba's correction, with r²SCAN's static permittivity (a mean of 12.7), and the two cells are aligned by the potential at the atoms farthest from the cores. A charge counts only where our own test finds its carriers bound to the defect, and not spread through the cell or along a core. A carrier that only a hybrid's own relaxation would trap is missed.", "search": "At the core the learned potential PET-MAD made 96 relaxations, from unlike hollows and other places and from random leaps. At each charge of the main search another learned potential relaxed 76 starts. DFT relaxed 14 structures: the lowest of those, and at other charges its own lowest and some with a bond opened. The perfect crystal was searched likewise, with 6 in DFT.", "known_errors": "This kind of calculation missed its small check against measurements. In Si, r²SCAN binds neutral O 44% and neutral B 90% more strongly than measured, and neutral Au 53% more weakly, though measurements average over sites. A weaker check of sites, mostly against images of nitride alloys, passed with 9 of 10: in eight cases in GaN, AlN and diamond (four from one experiment) r²SCAN puts the solute on the observed side of the core, as its size alone would, and in GaN it picks the dislocation that gathers more Al, but not the one that gathers more Mg. Binding energies in other hosts, and the charge levels, are unchecked. In 15 repeats, a cell with 1.8 times the atoms changed r²SCAN's binding by 0.025 eV (3%) on average, and by up to 0.08 eV (20%) for a charged dopant in GaAs. In 5, a longer line changed it by 0.016 eV (1%) on average. In 29 random cases, two searches from different seeds, one twice as wide and neither with exchanges of atoms, gave main values within 0.05 eV in 25. For a vacancy and an interstitial in SiC they differed by 0.6 and 0.7 eV (19 and 66%). In 6 cases the energy at some charge differed by over 0.1 eV, so the other charges and the levels are less sure. On 67 bindings in 14 semiconductors, r²SCAN in VASP differed by 0.024 eV (2%) on average, and at most by 0.18 eV (43%), for Cu in InP. That leaves out five in which VASP ended in another spin state, and those in which it gave no value. In 58 tests of r²SCAN, PBEsol and RPBE on small cells, these settings gave forces within 0.5% of those at 600 eV with the default cores.", "doubts": ["A charged defect's binding here includes the electrostatic potential of a charged line, which depends on the distance to the other core, and in a real crystal on its screening."], "charge": {"at_the_core": 1, "in_the_perfect_crystal": -1}, "binding_energy_eV": {"r²SCAN": 0.74, "HSE06": 1.0, "dielectric-dependent r²SCAN hybrid": 0.79}, "agreement": "All find attraction. They span 0.26 eV, or 31% of their mean size.", "by_charge": {"+3": {"r²SCAN at the core": "leaves holes in a band", "r²SCAN in the perfect crystal": "not calculated"}, "+1": {"r²SCAN at the core": "2 In at 2.14–2.17 Å, 0.0 μB", "r²SCAN in the perfect crystal": "1 P at 1.68 Å, 0.0 μB", "binding_eV": {"r²SCAN": 1.77, "HSE06": 1.59}}, "0": {"r²SCAN at the core": "3 In at 2.23–2.44 Å, 1.0 μB", "r²SCAN in the perfect crystal": "leaves holes in a band"}, "−1": {"r²SCAN at the core": "2 In at 2.13–2.26 Å, 0.0 μB", "r²SCAN in the perfect crystal": "4 In at 2.41 Å, 0.0 μB", "binding_eV": {"r²SCAN": 0.83, "HSE06": 0.89}}, "−3": {"r²SCAN at the core": "leaves electrons in a band", "r²SCAN in the perfect crystal": "not calculated"}}, "charge_levels": {"about": "Transitions between the charges that count, in eV above the perfect crystal's valence edge, so with no shallow, hydrogen-like ones. HSE06 has only the charges that r²SCAN makes stable, or nearly so, in or near its gap, at the core or in the crystal. The core's are given only within the window in which the clean core stays neutral, as judged by the clean array's bands and by opening or forming a bond to trap two carriers, with like trials of one.", "r²SCAN": {"crystal's_gap": 1.03, "in_the_perfect_crystal": "none found", "window": [0.22, 0.89], "at_the_core": {"+1/0": 0.45, "0/−1": 0.49}, "binding_eV_with_the_Fermi_level_at_the_window's_ends": [1.33, 0.83]}, "HSE06": {"crystal's_gap": 1.36, "in_the_perfect_crystal": {"+1/−1": 0.38}, "window": [0.24, 1.2], "at_the_core": {"+1/−1": 0.73}, "binding_eV_with_the_Fermi_level_at_the_window's_ends": [1.59, 0.89]}}, "by_place": {"about": "r²SCAN's binding at each unlike place that it relaxed, with the charge −1 there and in the perfect crystal.", "columns": ["x from the core's middle (Å)", "y", "the clean site's volume (% over the crystal's)", "nearest atoms", "binding (eV)"], "rows": [[0.1, 0.4, 7.5, "2 In at 2.13–2.26 Å", 0.83], [0.7, 0.7, 7.4, "2 In at 2.17–2.28 Å", 0.57], [-2.6, -2.0, 3.4, "4 In + 1 P at 2.25–2.81 Å", 0.22]]}, "structures_in_r²SCAN": {"about": "Of the main states. Atoms are given in Å from the guest, with z along the line, and at the core y normal to {111}. The crystal's nearest neighbours are 2.56 Å apart. An interstitial's clean site is the six nearest atoms of the clean cell. A Löwdin charge depends on its basis, and suits only a comparison of the two places.", "clean_core": {"period_ang": 4.18, "in_8.35_ang_of_line": {"rings_of_3_4_5_or_7_atoms": {"5": 2, "7": 6}, "atoms_without_their_four_usual_neighbours": {"In bonded to 1 In and 2 P": 2, "In bonded to 1 In and 3 P": 2}}, "shortest_and_longest_bonds_ang": {"In–P": [2.48, 2.73], "In–In": [2.75, 2.75]}, "least_and_greatest_bond_angle_deg": [92, 144]}, "at_the_core": {"ang_from_the_core's_middle": 1.1, "side": "the extra half-plane's (compressed)", "clean_site's_Voronoi_volume_percent_over_the_crystal's": 7.4, "electron's_potential_energy_at_the_clean_site_over_the_far_atoms'_eV": -0.12, "nearest_atoms": "2 In at 2.14–2.17 Å", "host_atoms_that_moved_over_0.3_bonds": 1, "Lowdin_charge_e": -0.5, "moment_added_to_the_cell_muB": 0.0, "charge_correction_eV": 0.05, "atoms": ["F 0.00 0.00 0.00", "In -1.07 0.50 -1.78", "In 2.15 0.29 -0.07", "In -0.80 0.39 3.09", "P -2.99 -0.97 -1.40", "P 2.84 -0.91 1.98", "P 2.30 2.78 0.06", "P 2.71 -0.88 -2.24", "P -1.11 2.95 -1.86", "P -1.15 2.77 2.32", "In -2.10 -3.41 -0.87", "P -2.91 -0.88 2.85", "In -4.12 0.04 0.72", "In 1.96 -3.37 1.61", "P -0.66 -4.04 1.29", "In -2.34 3.62 0.29", "In 1.30 3.69 -2.05", "In 1.78 0.23 4.04", "In 1.20 3.65 2.21"]}, "in_the_perfect_crystal": {"nearest_atoms": "4 In at 2.41 Å", "host_atoms_that_moved_over_0.3_bonds": 0, "Lowdin_charge_e": -0.54, "moment_added_to_the_cell_muB": 0.0, "charge_correction_eV": 0.06, "atoms": ["F 0.00 0.00 0.00", "In 0.00 2.41 0.00", "In -2.27 -0.80 0.00", "In 1.14 -0.80 -1.97", "In 1.14 -0.81 1.97", "P 1.24 1.75 2.15", "P -1.24 -1.75 -2.15", "P 1.24 1.75 -2.15", "P -1.24 -1.75 2.15", "P 2.48 -1.75 0.00", "P -2.48 1.75 0.00"]}}, "run_times": ["r²SCAN relaxation of the host alone in the dipole's cell, with a search for lower electronic states, in our DFT code (576 atoms): 53 s on one H200.", "a search of a defect's sites and shapes, with the learned potential PET-MAD, 2 runs (576 atoms): 221 to 308 s each on 16 vCPUs (Intel Xeon).", "r²SCAN relaxation of the defect in the dipole's cell, with a search for lower electronic states, in our DFT code, 14 runs (577 atoms): 51 to 369 s each on one H100.", "relaxations with a learned potential, and not DFT, 10 runs (577 atoms): 7 to 23 s each on one shared H100.", "r²SCAN relaxation of the host after the guest has left, in the dipole's cell, with a search for lower electronic states, in our DFT code, 4 runs (576 atoms): 57 to 65 s each on one H100.", "HSE06 single point of the defect in the dipole's cell, with a search for lower electronic states, in our DFT code, 3 runs (577 atoms): 124 to 131 s each on one H100.", "HSE06 single point of the host alone in the dipole's cell, with a search for lower electronic states, in our DFT code (576 atoms): 116 s on one H100.", "r²SCAN relaxation of carriers that the clean core traps, in the dipole's cell, with a search for lower electronic states, in our DFT code, 6 runs (576 atoms): 145 to 476 s each on one H100.", "HSE06 single point of carriers that the clean core traps, in the dipole's cell, with a search for lower electronic states, in our DFT code, 3 runs (576 atoms): 125 to 128 s each on one H100.", "dielectric-dependent r²SCAN hybrid single point of the defect in the dipole's cell, with a search for lower electronic states, in our DFT code (577 atoms): 160 s on one H100.", "dielectric-dependent r²SCAN hybrid single point of the host alone in the dipole's cell, with a search for lower electronic states, in our DFT code (576 atoms): 153 s on one H100.", "r²SCAN relaxation of the host alone in the perfect supercell, with a search for lower electronic states, in our DFT code (576 atoms): 46 s on one H100.", "r²SCAN relaxation of the defect in the perfect supercell, with a search for lower electronic states, in our DFT code, 6 runs (577 atoms): 50 to 100 s each on one H100.", "HSE06 single point of the defect in the perfect supercell, with a search for lower electronic states, in our DFT code, 2 runs (577 atoms): 124 to 135 s each on one H100.", "HSE06 single point of the host alone in the perfect supercell, with a search for lower electronic states, in our DFT code (576 atoms): 111 s on one H200.", "dielectric-dependent r²SCAN hybrid single point of the defect in the perfect supercell, with a search for lower electronic states, in our DFT code (577 atoms): 168 s on one H100.", "dielectric-dependent r²SCAN hybrid single point of the host alone in the perfect supercell, with a search for lower electronic states, in our DFT code (576 atoms): 148 s on one H200."]}